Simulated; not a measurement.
{"formula": "SrS3O10", "space_group": "P2_1/c", "property": "refractive index and optical absorption", "method": {"name": "r²SCAN by independent particles, moved to HSE06's gap, without excitons, local fields, phonons or spin–orbit coupling", "program": "dft", "known_error": "In our tests on 54 crystals with direct gaps over 1.2 eV, it missed the refractive index measured below the gap by 3% on average, while Abbe numbers were about a quarter too high, and absorption near the edge was often only half the measured."}, "notes": ["The onsets share the error of HSE06's gap. In our tests on 19 crystals other than halides to which it gave over 6 eV, HSE06 missed the measured gap, mostly an edge of absorption, by 0.65 eV on average, and was usually too narrow.", "The remaining notes are on the crystal's structure and ground state.", "The gap in r²SCAN is typically 20 to 30% too narrow, by our tests."], "structure": {"cell": {"a": 8.759, "b": 9.324, "c": 13.391, "beta": 128.82}, "sites": [["Sr", "4e", 0.2273, 0.2236, 0.0245], ["S", "4e", 0.0505, 0.0783, 0.2128], ["S", "4e", 0.2967, 0.62, 0.1339], ["S", "4e", 0.3438, 0.6638, 0.4954], ["O", "4e", 0.0094, 0.5709, 0.6776], ["O", "4e", 0.104, 0.6619, 0.0854], ["O", "4e", 0.1057, 0.1607, 0.149], ["O", "4e", 0.1555, 0.109, 0.3459], ["O", "4e", 0.1776, 0.646, 0.3478], ["O", "4e", 0.3179, 0.5637, 0.5647], ["O", "4e", 0.3251, 0.0302, 0.6272], ["O", "4e", 0.3101, 0.679, 0.0168], ["O", "4e", 0.4555, 0.6924, 0.2481], ["O", "4e", 0.4772, 0.1623, 0.9865]], "relaxed_in": "r²SCAN", "starting_structure": "a guess, made by putting other elements into another crystal's structure, and relaxing or resizing it with learned potentials"}, "values": {"refractive_index_at_long_wavelengths": 1.55, "electronic_permittivity": 2.4, "refractive_index_at_589_nm": 1.56, "birefringence_at_long_wavelengths": 0.006, "birefringence_at_589_nm": 0.007, "abbe_number": 74, "onset_of_direct_absorption_at_1_per_μm_eV": 7.75, "onset_above_band_gap_eV": 0.53, "onset_of_direct_absorption_at_10_per_μm_eV": 8.57, "direct_absorption_at_589_nm_per_μm": 0, "efficiency_of_an_ideal_solar_cell_0.5_μm_thick_by_direct_absorption_percent": 0.0}, "ground_state": {"method": "r²SCAN", "program": "dft", "energy_above_hull_meV_per_atom": 0, "magnetic_order": "none"}, "notes_on_the_results": {"notes": ["Every transition is moved up by 1.28 eV, which makes the least direct gap 7.22 eV, as in HSE06. That is also its band gap.", "The transition across r²SCAN's least direct gap, at Γ, is forbidden or nearly so: its Kane energy 2|p|²/m is under 0.01 eV. The first transition at that point whose mean Kane energy is 1 eV or more lies 1.62 eV higher.", "Direct absorption that is under 1 per μm, but can still matter in a thick piece, begins at the least direct gap of 7.22 eV.", "Some polarisation reaches 1 per μm at 7.60 eV, and at 7.83 eV all of them do, a spread of 0.23 eV. The first polarisation lies along b and the last at 13° from c, 90° apart.", "Up to 14 eV, the mean ε₂, smoothed by 0.1 eV, has peaks of 0.24 at 8.2 eV, 2.8 at 9.9 eV and 3.3 at 11.1 eV."]}, "run_times": {"this_property": ["HSE06 single point with band energies (56 atoms, 8 k-points, bands at 4 k-points): 39 s on 32 vCPUs (AMD EPYC).", "r²SCAN single point with independent-particle optics (56 atoms, 24 k-points, 12-point k-mesh for the optics, 385 bands, k·p interpolation between the k-points): 77 s on 16 vCPUs (AMD EPYC).", "r²SCAN single point with independent-particle optics (56 atoms, 24 k-points, 1 k-point for the optics, 139 empty bands): 37 s on 16 vCPUs (AMD EPYC).", "Together these used 51 vCPU-minutes."]}}